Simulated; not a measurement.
{"formula": "CsCaI2Br", "space_group": "P4/mmm", "property": "refractive index and optical absorption", "method": {"name": "r²SCAN with spin–orbit coupling, by independent particles, with the shift that would give HSE06's gap without the coupling, and without excitons, local fields or phonons", "program": "dft", "known_error": "In our tests it missed 15 measured gaps of compounds of Tl, Pb or Bi by 0.4 eV on average, mostly too low, and eight refractive indices were 4% too high."}, "notes": ["Each transition is smeared by 0.1 eV, which limits how well an onset is placed.", "The onsets rest on HSE06's gap, which is too narrow in such halides, and leave out excitons, which lower a real edge and so take back part of that error. In our tests on five, that gap lay from 1.5 eV under the measured edge of absorption to 0.3 above it.", "The remaining notes are on the crystal's structure and ground state.", "The gap of a halide in r²SCAN+rVV10 is typically 25 to 35% too narrow, by our tests.", "With spin–orbit coupling a gap in r²SCAN+rVV10 is usually too narrow, so it needn't be nearer the real one than the gap without."], "structure": {"cell": {"a": 6.144, "c": 5.616}, "sites": [["Cs", "1a", 0, 0, 0], ["Ca", "1d", 0.5, 0.5, 0.5], ["I", "2e", 0, 0.5, 0.5], ["Br", "1c", 0.5, 0.5, 0]], "relaxed_in": "r²SCAN+rVV10", "starting_structure": "a calculated one, made by putting other elements into a structure from the Materials Project or the Crystallography Open Database and relaxing it with the learned potential PET-OMat"}, "values": {"refractive_index_at_long_wavelengths": 1.8, "electronic_permittivity": 3.26, "refractive_index_at_589_nm": 1.85, "refractive_index_at_589_nm_by_polarisation": {"across c": 1.86, "along c": 1.83}, "birefringence_at_long_wavelengths": 0.027, "birefringence_at_589_nm": 0.033, "abbe_number": 27, "onset_of_direct_absorption_at_1_per_μm_eV": 4.96, "onset_above_band_gap_eV": 0.24, "onset_of_direct_absorption_at_10_per_μm_eV": 5.48, "direct_absorption_at_589_nm_per_μm": 0, "efficiency_of_an_ideal_solar_cell_0.5_μm_thick_by_direct_absorption_percent": 0.0}, "ground_state": {"method": "r²SCAN+rVV10", "program": "dft", "energy_above_hull_meV_per_atom": 22, "magnetic_order": "none"}, "notes_on_the_results": {"notes": ["Every transition is moved up by 0.64 eV, which without the coupling would make the least direct gap 5.21 eV, as in HSE06. The coupling narrows r²SCAN's least direct gap by 0.32 eV, to 4.25 eV, which the shift makes 4.89 eV. It narrows r²SCAN's band gap by 0.19 eV, and the same change turns the 4.91 eV in HSE06 into 4.72 eV.", "Some polarisation reaches 1 per μm at 4.93 eV, and at 5.31 eV all of them do, a spread of 0.39 eV. By axis, it is first reached at 4.93 eV across c and 5.31 eV along c.", "Up to 12 eV, the mean ε₂, smoothed by 0.1 eV, has peaks of 5.0 at 6.5 eV and 4.8 at 8.3 eV.", "Without the coupling, by the same functional and shift, absorption would reach 1 per μm at 5.22 eV, which is 0.31 eV above its band gap of 4.91 eV; the spread between polarisations would be 0.32 eV; the index at 589 nm would be 1.84; the Abbe number would be 27.8; a film's efficiency would be 0.0%."]}, "run_times": {"this_property": ["r²SCAN single point, 2 runs (5 atoms): 7 s (48 k-points) and 8 s (180 k-points) on 4 vCPUs (Intel Xeon).", "r²SCAN single point with band energies, 2 runs (5 atoms, 48 k-points): 7 s (bands at 6 k-points) and 16 s (bands at 55 k-points) on 4 vCPUs (Intel Xeon).", "HSE06 single point with band energies (5 atoms, 36 k-points, bands at 4 k-points): 7 s on 16 vCPUs (AMD EPYC).", "r²SCAN+SOC single point with band energies (5 atoms, 48 k-points, with a search for the band edges over many further k-points): 9 s on 16 vCPUs (Intel Xeon).", "r²SCAN+SOC single point with independent-particle optics (5 atoms, 5×5×5 k-mesh, 25×25×25 k-mesh for the optics, 142 bands): 4.2 min on 16 vCPUs (AMD EPYC).", "r²SCAN single point with independent-particle optics (5 atoms, 5×5×5 k-mesh, 25×25×25 k-mesh for the optics, 71 bands): 62 s on 16 vCPUs (Intel Xeon).", "r²SCAN single point with independent-particle optics (5 atoms, 5×5×5 k-mesh, 71 bands, k·p interpolation between the k-points): 33 s on 4 vCPUs (Intel Xeon).", "Together these used 92 vCPU-minutes."]}}